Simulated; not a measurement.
{"formula": "Y3ScO6", "space_group": "Ia-3", "property": "lattice thermal conductivity", "of": {"temperature_K": 300}, "method": {"name": "the phonons' Boltzmann equation with three-phonon, four-phonon and isotope scattering, and wave-like tunnelling between branches, on forces from r²SCAN", "program": "The DFT code, phono3py 4.13 and FourPhonon 1.3, with our own scripts for the force constants", "known_error": "In our test of r²SCAN near 300 K on 44 crystals that are bonded in three dimensions, it lay typically 13% above single crystals' measured values and 50% above polycrystals', and one in ten was off by a factor of 2."}, "notes": ["The conductivity is the ordered model's. Scattering by disorder is left out, so the disordered alloy's may be several times lower, above all where it mixes unlike masses.", "The conductivity is a mean over directions, for the perfect lattice as it is at 0 K, whether or not that survives to this temperature.", "The force constants were fitted to the forces in 36 randomly displaced supercells, with Born charges found by perturbation theory with r²SCAN.", "The strongest bonds set the cubic forces' share, which says little of a loosely held atom.", "The carriers' medians are weighted by the heat that each mode carries, and that of the free path needn't be the product of the other two. These medians follow whichever modes still carry the heat, so more scattering can raise them.", "Branches are counted from the lowest at each wavevector.", "The phonons' mesh has 125 wavevectors, and a listed mode's share of the heat is that of all its equivalent wavevectors together. The modes nearest Γ also stand for the longer waves that the mesh misses, so their shares, and those of the lowest frequencies, depend on the mesh.", "Tunnelling between branches is in the conductivity, and is left out of the shares of the heat and of the medians. Tunnelling isn't calculated again for any figure in grains, with one isotope or without four-phonon scattering.", "The grains' walls are taken to scatter every phonon.", "Wavevectors q are in the reciprocal axes of the conventional cell.", "The remaining notes are on the crystal's structure and ground state.", "The gap in r²SCAN is typically 20 to 30% too narrow, by our tests."], "caution": "The crystal's structure or ground state is in some doubt; see the notes after the results.", "structure": {"cell": {"a": 10.421}, "sites": [["Y", "24d", 0.2856, 0, 0.25], ["Sc", "8a", 0, 0, 0], ["O", "48e", 0.0921, 0.1357, 0.6277]], "relaxed_in": "r²SCAN", "starting_structure": "an ordered model of a disordered alloy, made by putting other elements into a structure from the Materials Project or the Crystallography Open Database and relaxing it with the learned potential PET-OMat"}, "values": {"conductivity_W_per_m_K": 8.9, "isotopically_pure_conductivity_W_per_m_K": 8.9, "conductivity_in_100_nm_grains_W_per_m_K": 5.2, "lattice_thermal_diffusivity_mm2_per_s": 3.8, "isochoric_heat_capacity_MJ_per_m3_K": 2.34, "heat_carriers": {"median_free_path_nm": 70, "median_speed_km_per_s": 3.5, "median_lifetime_ps": 19, "percent_of_heat_capacity_that_carries_half_the_heat": 0.65}, "frequency_below_which_heat_is_carried_cm-1": {"50%": 64, "90%": 145}, "percent_of_heat_by_frequency_cm-1": {"0 to 40": 24, "40 to 60": 16, "60 to 80": 25, "80 to 100": 11, "100 to 120": 10, "120 to 140": 3, "140 to 160": 3, "160 to 180": 2, "180 to 200": 1, "over 200": 5}, "percent_of_heat_by_branch": {"1": 30, "2": 24, "3": 21, "4": 4, "5": 4, "6": 1, "7 to 120": 16}, "modes_that_carry_the_most_heat": [{"branch": 3, "at": "q = (1/5, 1/5, 0)", "equivalent_wavevectors": 12, "frequency_cm-1": 64, "speed_km_per_s": 6.8, "lifetime_ps": 19, "percent_of_heat": 13.9}, {"branch": 1, "at": "q = (1/5, 1/5, 0)", "equivalent_wavevectors": 12, "frequency_cm-1": 32, "speed_km_per_s": 3.5, "lifetime_ps": 72, "percent_of_heat": 13.5}, {"branch": 2, "at": "q = (1/5, 1/5, 0)", "equivalent_wavevectors": 12, "frequency_cm-1": 36, "speed_km_per_s": 4.0, "lifetime_ps": 42, "percent_of_heat": 10.5}, {"branch": 1, "at": "q = (2/5, 1/5, 1/5)", "equivalent_wavevectors": 24, "frequency_cm-1": 57, "speed_km_per_s": 3.6, "lifetime_ps": 21, "percent_of_heat": 6.4}, {"branch": 2, "at": "q = (2/5, 1/5, 1/5)", "equivalent_wavevectors": 24, "frequency_cm-1": 58, "speed_km_per_s": 3.4, "lifetime_ps": 19, "percent_of_heat": 5.0}, {"branch": 3, "at": "q = (2/5, 0, 0)", "equivalent_wavevectors": 6, "frequency_cm-1": 88, "speed_km_per_s": 6.7, "lifetime_ps": 12, "percent_of_heat": 3.5}, {"branch": 5, "at": "q = (2/5, 1/5, 1/5)", "equivalent_wavevectors": 24, "frequency_cm-1": 108, "speed_km_per_s": 4.2, "lifetime_ps": 7.7, "percent_of_heat": 3.0}, {"branch": 1, "at": "q = (2/5, 0, 0)", "equivalent_wavevectors": 6, "frequency_cm-1": 50, "speed_km_per_s": 3.8, "lifetime_ps": 27, "percent_of_heat": 2.4}], "heat_capacity_weighted_anharmonic_linewidth_percent_of_frequency": 1.7, "cubic_forces_at_classical_thermal_displacements_percent_of_harmonic": 14, "four_phonon_percent_of_heat_carrying_phonons_scattering": 2, "tunnelling_percent_of_conductivity": 8}, "ground_state": {"method": "r²SCAN", "program": "dft", "energy_above_hull_meV_per_atom": 29, "magnetic_order": "none"}, "notes_on_the_results": {"notes": ["The conductivity would be 2% higher without four-phonon scattering, and 1% higher in the relaxation-time approximation.", "Our own correction for the longest sound waves, which phono3py's mesh samples poorly, gives 18% of the conductivity.", "A separate calculation of its harmonic spectrum, by frozen waves, found no imaginary mode at its own wavevectors.", "The remaining notes are on the crystal's structure and ground state.", "The crystal lies 29 meV per atom above another structure of this formula, one built by analogy with a form of Ho₃ScO₆, in space group R-3."]}, "run_times": {"this_property": ["Drawing of randomly displaced supercells: 4 s on 4 vCPUs (AMD EPYC).", "r²SCAN single point, 40 runs: from 13 s (120 atoms, 2 k-points) to 59 s (200 atoms, 4 k-points) on 16 vCPUs (AMD EPYC), summing to 19 min.", "r²SCAN DFPT permittivity and Born charges with their ground state (40 atoms, 3×3×3 k-mesh, 3×3×3 k-mesh for the density and further k-points of its own for the field's response): 36 s on 16 vCPUs (AMD EPYC).", "phono3py and FourPhonon, phonon Boltzmann transport with three-phonon scattering and randomly sampled four-phonon processes, after a fit of force constants to given forces (40 atoms, 125 three-phonon q-points): 2.9 min on 16 vCPUs (Intel Xeon).", "Together these used 6.1 vCPU-hours."]}}